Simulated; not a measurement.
{"formula": "MgRh2PtB", "space_group": "P4/mmm", "property": "magnetic ground state among collinear orders", "method": {"name": "r²SCAN", "program": "dft", "known_error": "On metals with no moment on V to Ni or in an f shell in our tests, it told rightly whether a magnet has a net moment or is an antiferromagnet in 4 of 7, gave moments to 7 of 18 that have no magnetic order, and made weak magnets' moments several times too large. Its competing phases and elements may have used any of our builds. Put on one zero, their energies agreed within 0.13 meV per atom in nine of ten, but about one magnetic run in fifty ended in another state."}, "notes": ["The moments are spins alone, and a site's is that within a sphere whose radius is about 0.4 of its atom's shortest bond.", "The values with spin–orbit coupling rest on a further run, with no atom moved and the spins started along c. All the others leave it out.", "The polarisation is averaged over about 0.1 eV."], "caution": "Some of these results are doubtful; see the notes after them.", "structure": {"cell": {"a": 4.094, "c": 4.108}, "sites": [["Mg", "1a", 0, 0, 0], ["Rh", "2e", 0, 0.5, 0.5], ["Pt", "1c", 0.5, 0.5, 0], ["B", "1d", 0.5, 0.5, 0.5]], "relaxed_in": "r²SCAN", "starting_structure": "a calculated one from the Alexandria database"}, "values": {"magnetic_order": "ferromagnetic", "kind_of_order_is_decided_in_this_method": false, "net_moment_μB_per_formula_unit": 0.4, "magnetisation_T": 0.067, "site_moments_μB": {"Rh": 0.15, "Pt": 0.08}, "spin_polarisation_at_fermi_level_percent": 3, "with_spin_orbit": {"net_spin_moment_μB_per_formula_unit": 0.25}, "without_it_on_the_same_k_points": {"net_spin_moment_μB_per_formula_unit": 0.32}, "list_of_orders": [{"order": "parallel spins", "energy_meV_per_magnetic_atom": 0}, {"order": "no moments", "energy_meV_per_magnetic_atom": 1.1}]}, "ground_state": {"method": "r²SCAN", "program": "dft", "energy_above_hull_meV_per_atom": 55}, "notes_on_the_results": {"notes": ["By their coarse meshes of k-points, the list's energies can be several meV off.", "The magnetic order is undecided, since the lowest states are too close to rank with confidence. One of them has no moments, and the values are for another. DFT often gives a metal weak moments that the real one lacks, so this one's may not be real.", "This is the lowest state found from seven collinear starts. The list's distances and energies, per Rh or Pt atom, are from rougher runs with fewer k-points, on the structure relaxed from parallel spins. With the full k-points, and relaxed only where that promised a gain, the best other state lies 0.2 meV per Rh or Pt atom higher."]}}